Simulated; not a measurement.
{"formula": "Rb3MnF7", "space_group": "P4/mbm", "property": "band gap", "method": {"name": "HSE06, without phonons or spin–orbit coupling", "program": "dft", "known_error": "In our tests on 44 magnetic insulators of 3d metals, HSE06 missed the measured gap, mostly an edge of absorption, by 0.7 eV on average, and was usually too wide."}, "notes": ["The least direct gap is taken within one spin.", "Excitations within a partly filled d shell can absorb light far below this gap.", "The remaining notes are on the crystal's structure and ground state.", "r²SCAN+U can choose the wrong magnetic order, or give one to a crystal that really has none."], "caution": "The crystal's structure or ground state is in some doubt; see the notes after the results.", "values": {"band_gap_eV": 4.14, "gap_type": "between opposite spins", "valence_top_at": "Γ", "conduction_bottom_at": "R", "least_direct_gap_eV": 4.16, "least_direct_gap_at": "Γ", "sizes_of_the_largest_moments_within_atomic_spheres_μB": {"Mn": 2.53}}, "structure": {"cell": {"a": 7.989, "c": 5.881}, "sites": [["Rb", "2a", 0, 0, 0], ["Rb", "4h", 0.1897, 0.6897, 0.5], ["Mn", "2d", 0, 0.5, 0], ["F", "2b", 0, 0, 0.5], ["F", "4g", 0.1601, 0.6601, 0], ["F", "8k", 0.3881, 0.8881, 0.2207]], "relaxed_in": "r²SCAN+U (U = 1.7 eV on Mn)", "starting_structure": "a measured one from the Crystallography Open Database"}, "ground_state": {"method": "r²SCAN+U", "program": "dft", "energy_above_hull_meV_per_atom": 0, "band_gap_eV": 2.68, "magnetic_order": "ferromagnetic", "kind_of_order_is_decided_in_this_method": false}, "notes_on_the_results": {"notes": ["The valence top is in the minority spin, and the conduction bottom in the other.", "The remaining notes are on the crystal's structure and ground state.", "The magnetic order is undecided, since the lowest states are too close to rank with confidence."]}, "run_times": {"this_property": ["HSE06 single point with band energies (22 atoms, 36 k-points, bands at 6 k-points, spin-polarised): 55 s on 16 vCPUs (AMD EPYC)."]}}